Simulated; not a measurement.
{"formula": "K4Ni3O6", "space_group": "P1", "property": "magnetic ordering temperature, exchange couplings and magnons", "method": {"name": "r²SCAN+U (U = 2.4 eV on Ni) fit to collinear orders' energies, with a classical Monte Carlo", "program": "The DFT code and UppASD 6.0.2", "known_error": "On oxides and fluorides with a U it was mostly too low, and came within a quarter of the measured ordering temperature for 7 of 9 in our first test but only 1 of 11 in a second, where it gave 0.1 to 2 times the measured one, and it was far too high for a ferromagnetic iodide."}, "notes": ["The couplings are from the energies of collinear orders, with the relaxed crystal held. 24 runs were made, in cells of up to 52 atoms. The k-meshes have 24 to 54 points.", "The magnons are from linear spin-wave theory without anisotropy.", "The Curie–Weiss temperature is much rougher than an ordering temperature, and can have the wrong sign where couplings compete.", "A coupling's neighbours are the number of such pairs that an atom of its first site has, on average.", "With the same couplings, quantum spins S would have mean-field and Curie–Weiss temperatures (S + 1)/S times as large as these classical ones.", "With a U the couplings and magnons may still be too strong. Classical spins order too low, which can hide that in the temperature.", "An element's sites are numbered as they come in the structure.", "The remaining notes are on the crystal's structure and ground state.", "In our tests on oxides, the gap in r²SCAN with a U missed measured ones by 0.5 eV on average, and was about as often too wide as too narrow.", "r²SCAN+U can choose the wrong magnetic order, or give one to a crystal that really has none.", "With a U, an order of the d orbitals can distort a crystal far more than it really does."], "structure": {"cell": {"a": 5.387, "b": 5.428, "c": 7.769, "alpha": 89.03, "beta": 88.28, "gamma": 68.44}, "sites": [["K", "1a", 0, 0, 0], ["K", "1a", 0.0225, 0.0316, 0.5078], ["K", "1a", 0.6586, 0.672, 0.2611], ["K", "1a", 0.6993, 0.7037, 0.7784], ["Ni", "1a", 0.3012, 0.3093, 0.223], ["Ni", "1a", 0.3516, 0.3512, 0.8925], ["Ni", "1a", 0.375, 0.3902, 0.5608], ["O", "1a", 0.0801, 0.4804, 0.0439], ["O", "1a", 0.1285, 0.5504, 0.3958], ["O", "1a", 0.2178, 0.6254, 0.7295], ["O", "1a", 0.48, 0.0749, 0.0479], ["O", "1a", 0.5269, 0.1497, 0.4003], ["O", "1a", 0.6168, 0.2207, 0.7354]], "relaxed_in": "r²SCAN+U (U = 2.4 eV on Ni)", "starting_structure": "a calculated one from the Materials Project"}, "values": {"neel_temperature_K": 3.1, "mean_field_temperature_K": 13, "curie_weiss_temperature_K": -1.7, "model_keeps_the_order": true, "magnon_bandwidth_meV": 8.9, "fastest_magnon_speed_km_per_s": 2.9, "slowest_magnon_speed_km_per_s": 0.42, "mean_spins_with_what_they_induce_μB": {"Ni2": 1.0, "Ni3": 1.0}, "chief_couplings": [{"pair": "Ni2–Ni3", "distance_Å": 2.59, "neighbours": 1, "spins": "opposed", "J_meV": -1.83}, {"pair": "Ni2–Ni3", "distance_Å": 5.21, "neighbours": 1, "spins": "parallel", "J_meV": 1.44}, {"pair": "Ni2–Ni3", "distance_Å": 5.82, "neighbours": 1, "spins": "parallel", "J_meV": 0.01}, {"pair": "Ni2–Ni3", "distance_Å": 5.86, "neighbours": 1, "spins": "opposed", "J_meV": 0.01}, {"pair": "Ni2–Ni3", "distance_Å": 6.68, "neighbours": 1, "spins": "parallel", "J_meV": -0.01}, {"pair": "Ni2–Ni3", "distance_Å": 7.23, "neighbours": 1, "spins": "parallel", "J_meV": 0.02}, {"pair": "Ni2–Ni2", "distance_Å": 5.39, "neighbours": 2, "spins": "parallel", "J_meV": 0.04}, {"pair": "Ni2–Ni2", "distance_Å": 5.43, "neighbours": 2, "spins": "opposed", "J_meV": -0.07}, {"pair": "Ni2–Ni2", "distance_Å": 6.08, "neighbours": 2, "spins": "opposed", "J_meV": -0.03}, {"pair": "Ni3–Ni3", "distance_Å": 5.39, "neighbours": 2, "spins": "parallel", "J_meV": -0.03}, {"pair": "Ni3–Ni3", "distance_Å": 5.43, "neighbours": 2, "spins": "opposed", "J_meV": 0.05}, {"pair": "Ni3–Ni3", "distance_Å": 6.08, "neighbours": 2, "spins": "opposed", "J_meV": -0.03}]}, "ground_state": {"method": "r²SCAN+U", "program": "dft", "energy_above_hull_meV_per_atom": 1, "magnetic_order": "antiferromagnetic"}, "notes_on_the_results": {"notes": ["They are fitted to E = −Σ J e·e over pairs of unit vectors, so a positive J favours parallel spins. There are 15 couplings, out to 7.3 Å, which take in those of longer bonds. Of the couplings, 3 are too small to tell from none, and taken as none. The fit has no separate term for one bond within that reach. The fit misses the energies by 0.00 meV per spin, where those energies span 3.3 meV per spin.", "All of one atom's couplings add up to: Ni2 +3.55, Ni3 +3.17 meV. In such a sum each counts as positive where it favours this order. In the model, parallel spins lie 1.9 meV per spin above this order, with the structure held.", "In the model this order is stable against every small turn, so no spiral, canting or other order lies lower.", "The remaining notes are on the crystal's structure and ground state.", "The crystal's relaxation began in space group C2/m with 13 atoms in the primitive cell, and didn't keep that symmetry."]}, "run_times": {"this_property": ["r²SCAN+U single point, 24 runs (spin-polarised): from 48 s (26 atoms, 54 k-points) to 2.9 min (52 atoms, 30 k-points) on 16 vCPUs (AMD EPYC), summing to 45 min.", "UppASD, classical Heisenberg Monte Carlo temperature scan with the model's ground state and spin waves (4 spins and 24 couplings per cell, supercells of some thousands of spins): 25 s on 16 vCPUs (AMD EPYC).", "Together these used 12 vCPU-hours."]}}